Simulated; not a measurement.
{"what": "The least recoil energy that knocks Br off a surface, as in sputtering and in the ion step of plasma atomic layer etching", "surface": "bare Si(100), with buckled dimers (p(2×2)), then modified (added HBr: 1 in the cell, or 0.8 per nm²)", "kick": "It's given to the Br atom, along the outward normal.", "series": "Other records change the material, its ending, the modifier, its coverage, the kicked atoms or the angle.", "method": "Born–Oppenheimer molecular dynamics in plane-wave PAW DFT, with r²SCAN in VASP, a cutoff of 400 eV and no dipole correction. It has a shifted 2×2 mesh, Gaussian smearing of 0.08 eV, whose free energy it follows, and the PAW files Br, H and Si.", "search": "The kicked atoms are given one common velocity, and the rest start still, at 0 K. Velocity Verlet moves them on VASP's forces, with no thermostat and a time step that keeps each move under about 0.1 Å. As bonds stretch, the electrons are solved again from spin-polarised starts, and a lower state is taken. A trial near the threshold then goes back to about where that state became the lower. The energy that it still gains is added to the outward motion of the kicked atoms and their ligands. A trial ends once the leading atom has turned back, or has come clear, with whatever it carries, by 2.5 Å more than the covalent radii's sum and at least 4 Å, or by 0.8 Å less once it's over the whole slab and pulled by under 0.2 eV/Å. One that does neither in 1.6 ps or 700 steps, or that nears the slab's next image, counts as not leaving. One that is clear counts as leaving if it has energy to spare. That is its kinetic energy along the normal, less the binding that remains and the numerical drift of the total energy, of which a hot molecule, or one with atoms that weren't kicked, is charged only its rise's share. The binding comes from the slab and the fragment calculated apart, each neutral and as it stands. Kicks are tried until one that takes it off and one that doesn't lie within 6%. That assumes that a stronger kick never does less, which can fail where the atom runs into others or can take them with it. Where that seemed likely, a weaker kick was tried too.", "limits": "This is one site and one direction, and counts only the first flight. What leaves is taken to be neutral, and the electrons stay in their lowest state that was found. Their total spin is free to change, which a real flight may be too quick for, and would then cost more. There are no vibrations, which would spread the threshold, and no spin–orbit coupling, which would lower it for a heavy open-shell atom. It isn't the ion energy at which sputtering begins, since an ion passes on only part of its energy, and that has to be turned outwards.", "check_against_measurements": "Three thresholds in r²SCAN were checked against electron-beam damage. A threshold's largest part is the energy to free an atom, which was checked by 24 elements' cohesive energies, without zero-point or spin–orbit terms. In r²SCAN those are a mean of 0.36 eV (6%) off, and the differences between elements 0.51 eV (25%), of which 94% have the right sign. The three thresholds meet the marks that were set beforehand, but those differences miss theirs, of 20%, so a comparison between elemental solids is rough. Its bonds to other elements weren't checked.", "slab": "BrH₁₇Si₅₆, over 118 Å². The slab was cut from the bulk crystal, with 7 atomic layers and an H-capped back. The lowest 2 layers and their H are held. Of the surface before its modification: The p(2×2) buckling stands in for the real face's closely related c(4×2). The modified layer is the lowest, in r²SCAN+rVV10 in our DFT code, of those that learned potentials proposed after 4,109 trial structures. A plasma leaves a layer that is less ordered, and often thicker. Its lattice is r²SCAN+rVV10's, from our DFT code. Its free atoms were relaxed in r²SCAN in VASP, to a largest force of 0.04 eV/Å.", "threshold_in_r²SCAN": {"eV": 4.77, "between_eV": [4.728, 4.988], "found": "where the spare energy vanishes, by interpolation", "the_Br_leaves_just_above_it_as": "Br", "ratio_to_the_frozen_removal_energy": 1.31}, "the_kicked_atoms": {"about": "In r²SCAN, before the kick. Bonds are judged by distance, up to 1.25 times the covalent radii's sum, but none is counted between a compound's cations, and only one for an H on a non-metal. Bader's charges scatter by about 0.1 e between like atoms, and divide a bond between the host's own atoms unreliably.", "kicked_mass_Da": 79.9, "depth_of_the_Br_under_the_highest_atom_Å": 0.0, "bonds_to_the_rest_Å": {"Br–Si": [2.25]}, "Bader_charges_e": {"the_kicked_Br": -0.67, "mean_of_the_atoms_that_hold_it": {"Si": 0.49}}, "the_slab's_gap_on_these_k_points_eV": 0.63}, "frozen_removal_energy": {"about": "The energy to take the kicked atoms far away with every atom frozen, theirs and the slab's, as single points on the r²SCAN structure. The slab and the free atoms are each neutral, and each the lowest that a few starting spins led to. The other methods start from r²SCAN's electronic states, and only rVV10 has long-range dispersion. Nothing relaxes, so it's more than a desorption energy.", "eV": {"r²SCAN": 3.64, "r²SCAN+rVV10": 3.75, "PBEsol": 3.81, "RPBE": 3.31, "HSE06": 3.6}, "the_methods": "agree that it costs energy", "spread_eV": 0.5, "spread_%_of_r²SCAN's": 13.9, "moments_in_r²SCAN_μB": {"free Br": 1, "the slab that is left": 1.0}}, "trials_in_r²SCAN": [{"kick_eV": 4.728, "outcome": "Br comes clear, but would fall back", "after_fs": 161, "steps_calculated": 74, "highest_rise_Å": 3.01, "kinetic_energy_along_the_normal_eV": 0.44, "binding_that_remains_eV": 0.49, "spare_eV": -0.05, "gained_by_changes_of_spin_state_eV": 0.03, "drift_of_the_total_energy_%_of_the_kick": -0.1}, {"kick_eV": 4.988, "outcome": "Br leaves", "after_fs": 153, "steps_calculated": 70, "highest_rise_Å": 3.15, "kinetic_energy_along_the_normal_eV": 0.71, "binding_that_remains_eV": 0.47, "spare_eV": 0.24, "gained_by_changes_of_spin_state_eV": 0.01, "drift_of_the_total_energy_%_of_the_kick": 0.1}, {"kick_eV": 5.39, "outcome": "Br leaves", "after_fs": 135, "steps_calculated": 62, "highest_rise_Å": 3.18, "kinetic_energy_along_the_normal_eV": 1.17, "binding_that_remains_eV": 0.41, "spare_eV": 0.71, "gained_by_changes_of_spin_state_eV": 0.01, "drift_of_the_total_energy_%_of_the_kick": 0.8}], "the_slowest_flight_that_left": {"about": "In r²SCAN, after the kick of 4.988 eV. The rise, the kinetic energy and the pull are along the normal, for the centre of mass of the kicked atoms with any ligands that hung on them, less any that have broken away. Their moment is that within the PAW spheres, which hold only part of it.", "columns": ["fs", "rise_Å", "kinetic_energy_eV", "the_cell's_potential_energy_eV", "pull_back_eV_per_Å", "moment_μB"], "rows": [[16.19, 0.54, 4.16, 0.77, 2.18, 0.0], [33.79, 1.06, 3.03, 1.71, 2.11, 0.0], [53.59, 1.55, 2.07, 2.6, 1.78, 0.0], [77.79, 2.03, 1.33, 3.33, 1.25, 0.0], [106.39, 2.5, 0.95, 3.75, 0.56, 0.38], [141.59, 3.0, 0.75, 4.01, 0.29, 0.4]], "hardest_pull_eV_per_Å": 2.24, "at_a_rise_of_Å": 0.75, "as_Br_comes_clear": {"angle_from_the_normal_deg": 19, "kinetic_energy_of_its_sideways_motion_eV": 0.08, "kinetic_energy_of_the_slab_eV": 0.23, "largest_move_of_an_atom_of_the_slab_Å": 0.49}}, "least_energy_of_a_particle_that_could_give_the_kick": {"about": "By the kinematics of one elastic head-on collision, from the r²SCAN threshold. They hold only for one direct hit from behind the atom, as by an electron that has crossed a thin foil, and aren't thresholds for a plasma's ions.", "an_ion_eV": {"He": 26.3, "Ne": 7.41, "Ar": 5.37, "Kr": 4.77, "Xe": 5.07}, "an_electron_keV": 151.0}, "tests_of_the_method": {"The frozen removal energy in r²SCAN on a Γ-centred 3×3 mesh": {"eV": 3.64, "difference_eV": 0.0, "difference_%": 0.0}}, "structure": {"about": "In Å, with atoms counted from 0.", "cell": [[10.872, 0.0, 0.0], [0.0, 10.872, 0.0], [0.0, 0.0, 25.0]], "symbols": ["Si", "Si", "Si", "Si", "Si", "Si", "Si", "Si", "Si", "Si", "Si", "Si", "Si", "Si", "Si", "Si", "H", "H", "H", "H", "H", "H", "H", "H", "H", "H", "H", "H", "H", "H", "H", "H", "Si", "Si", "Si", "Si", "Si", "Si", "Si", "Si", "Si", "Si", "Si", "Si", "Si", "Si", "Si", "Si", "Si", "Si", "Si", "Si", "Si", "Si", "Si", "Si", "Si", "Si", "Si", "Si", "Si", "Si", "Si", "Si", "Si", "Si", "Si", "Si", "Si", "Si", "Si", "Si", "H", "Br"], "positions": [[5.436, 5.436, 2.928], [8.154, 8.154, 2.928], [5.436, 0.0, 2.928], [8.154, 2.718, 2.928], [0.0, 5.436, 2.928], [2.718, 8.154, 2.928], [0.0, 0.0, 2.928], [2.718, 2.718, 2.928], [9.513, 6.795, 4.287], [1.359, 9.513, 4.287], [9.513, 1.359, 4.287], [1.359, 4.077, 4.287], [4.077, 6.795, 4.287], [6.795, 9.513, 4.287], [4.077, 1.359, 4.287], [6.795, 4.077, 4.287], [4.622, 4.638, 2.007], [6.25, 6.233, 2.007], [7.356, 7.339, 2.007], [8.951, 8.968, 2.007], [4.644, 10.056, 2.0], [6.227, 0.815, 2.0], [7.338, 1.927, 2.0], [8.969, 3.509, 2.0], [0.791, 6.251, 2.0], [10.08, 4.62, 2.0], [3.533, 8.945, 2.0], [1.903, 7.362, 2.0], [0.814, 0.798, 2.007], [10.057, 10.074, 2.007], [1.92, 1.904, 2.007], [3.515, 3.532, 2.007], [8.162, 5.428, 5.648], [0.042, 8.115, 5.645], [8.143, 0.009, 5.645], [10.828, 2.762, 5.638], [2.708, 5.446, 5.644], [5.39, 8.199, 5.642], [2.737, 10.853, 5.641], [5.474, 2.675, 5.645], [1.384, 6.781, 7.094], [4.063, 9.527, 7.107], [1.343, 1.376, 6.885], [4.09, 4.055, 6.913], [6.769, 6.82, 6.907], [9.534, 9.498, 6.915], [6.808, 1.334, 7.094], [9.495, 4.095, 7.096], [-0.002, 5.446, 8.494], [2.719, 8.149, 8.515], [0.033, -0.011, 8.218], [2.73, 2.686, 8.22], [5.436, 5.434, 8.238], [8.154, 8.153, 8.24], [5.441, 10.871, 8.516], [8.143, 2.72, 8.493], [4.233, 6.798, 9.778], [6.789, 9.356, 9.781], [4.045, 1.485, 9.749], [6.649, 4.073, 9.766], [9.518, 6.941, 9.769], [1.236, 9.547, 9.747], [9.615, 1.307, 9.719], [1.41, 3.974, 9.721], [3.48, 4.719, 10.496], [5.887, 7.699, 11.23], [2.258, 0.462, 10.898], [5.008, 3.118, 11.199], [7.46, 6.131, 10.502], [10.473, 8.585, 11.197], [8.869, 10.109, 10.498], [0.554, 2.162, 10.966], [0.178, 2.538, 12.356], [2.84, -0.124, 12.989]], "held_atoms": [0, 1, 2, 3, 4, 5, 6, 7, 8, 9, 10, 11, 12, 13, 14, 15, 16, 17, 18, 19, 20, 21, 22, 23, 24, 25, 26, 27, 28, 29, 30, 31], "kicked_atoms": [73], "direction_of_the_kick": [0, 0, 1], "moves_of_over_0.2_Å_by_the_end_of_the_trial_at_4.988_eV": {"Si 42": [0.05, -0.05, 0.22], "Si 50": [0.05, -0.04, 0.26], "Si 51": [0.04, -0.05, 0.27], "Si 58": [-0.04, -0.17, 0.27], "Si 61": [0.16, 0.04, 0.28], "Si 62": [0.07, 0.03, 0.2], "Si 63": [-0.04, -0.06, 0.2], "Si 66": [-0.01, 0.0, 0.49], "Si 67": [-0.04, 0.09, -0.23], "Si 69": [-0.1, 0.04, -0.21], "Si 71": [-0.03, 0.02, 0.31], "H 72": [-0.13, 0.13, 0.24], "Br 73": [-0.35, 0.35, 3.15]}}, "run_times": ["r²SCAN relaxation in VASP (74 atoms): 265 s on 32 vCPUs (AMD EPYC).", "single point in VASP (r²SCAN), 7 runs (73 to 74 atoms): 53 to 591 s each on 32 vCPUs (AMD EPYC, Intel Xeon).", "single points of a free atom or molecule in VASP, in several spin states (r²SCAN) (1 atoms): 54 s on 16 vCPUs (AMD EPYC).", "a leg of a r²SCAN trajectory in VASP, 3 runs (74 atoms): 2,004 to 4,823 s each on 32 vCPUs (AMD EPYC).", "single points in VASP (r²SCAN, r²SCAN+rVV10, PBEsol, RPBE), 2 runs (73 to 74 atoms): 118 to 340 s each on 32 vCPUs (AMD EPYC).", "single points of a free atom or molecule in VASP, in several spin states (r²SCAN, r²SCAN+rVV10, PBEsol, RPBE) (1 atoms): 83 s on 16 vCPUs (AMD EPYC).", "r²SCAN single point in VASP, with Bader's charges by critic2 (74 atoms): 90 s on 32 vCPUs (AMD EPYC).", "single points in VASP (r²SCAN, HSE06), 2 runs (73 to 74 atoms): 639 to 948 s each on 32 vCPUs (AMD EPYC).", "single points of a free atom or molecule in VASP, in several spin states (r²SCAN, HSE06) (1 atoms): 62 s on 16 vCPUs (Intel Xeon)."]}